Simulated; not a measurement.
{"series": "Knocking atoms off bare Mo(100), then modified (added Cl: 2 in the cell, or 2.5 per nm²), along the normal", "what_changes": "the kicked atoms", "about": "These values are gathered from the members' own records, and the series may have further members that aren't given here. A pair of members is compared in the methods that have both. The methods disagree on it if two put it in opposite orders, each by more than any stated margin, and it's otherwise too close to tell if one is within that margin. Signs are counted likewise. A percentage is null where the mean size is within the margin. Agreement between methods doesn't show that they're right.", "quantities": [{"quantity": "the least kick that takes it off, in eV", "methods_and_checks": ["Molecular dynamics in r²SCAN in VASP, on few k-points, with each threshold found to within 3%. Where surfaces are compared, each has one site, chosen for its few bonds to the host, and beside a foreign atom if any is. It needn't be the easiest site. A group's atoms all get the same velocity, and the threshold for a recoil of just one of them could be quite different. A sample was searched again in other functionals. Three thresholds in r²SCAN were checked against electron-beam damage. A threshold's largest part is the energy to free an atom, which was checked by 24 elements' cohesive energies, without zero-point or spin–orbit terms. In r²SCAN those are a mean of 0.36 eV (6%) off, and the differences between elements 0.51 eV (25%), of which 94% have the right sign. The three thresholds meet the marks that were set beforehand, but those differences miss theirs, of 20%, so a comparison between elemental solids is rough."], "members": [{"member": "Cl from atom 36, with 2 bonds to Mo", "note": "Its own record lists doubts.", "r²SCAN": 4.82}, {"member": "MoCl from atom 32, with 10 bonds to Mo", "r²SCAN": 7.78}]}, {"quantity": "the frozen removal energy, in eV", "methods_and_checks": ["In VASP, on few k-points. The energy to take the kicked atoms far away with every atom frozen, theirs and the slab's, as single points on the r²SCAN structure. The slab and the free atoms are each neutral, and each the lowest that a few starting spins led to. The other methods start from r²SCAN's electronic states, and only rVV10 has long-range dispersion. Nothing relaxes, so it's more than a desorption energy. It can't be measured."], "members": [{"member": "Cl from atom 36, with 2 bonds to Mo", "note": "Its own record lists doubts.", "r²SCAN": 4.7, "r²SCAN+rVV10": 4.84, "PBEsol": 4.9, "RPBE": 4.24}, {"member": "MoCl from atom 32, with 10 bonds to Mo", "r²SCAN": 7.5, "r²SCAN+rVV10": 8.0, "PBEsol": 8.9, "RPBE": 6.87}], "agreement": {"margin": 0.1, "all methods": {"on_each_member's_sign": {"agree": 2, "disagree": 0}, "on_each_pair's_order": {"agree": 1, "disagree": 0}}, "r²SCAN+rVV10 against r²SCAN": {"on_each_member's_sign": {"agree": 2, "disagree": 0}, "on_each_pair's_order": {"agree": 1, "disagree": 0}, "mean_difference": 0.32, "mean_absolute_difference_as_percent_of_the_mean_size": 5.2, "mean_absolute_difference_in_changes_between_members_as_percent_of_their_mean_size": 12.9}, "PBEsol against r²SCAN": {"on_each_member's_sign": {"agree": 2, "disagree": 0}, "on_each_pair's_order": {"agree": 1, "disagree": 0}, "mean_difference": 0.8, "mean_absolute_difference_as_percent_of_the_mean_size": 13.1, "mean_absolute_difference_in_changes_between_members_as_percent_of_their_mean_size": 42.9}, "RPBE against r²SCAN": {"on_each_member's_sign": {"agree": 2, "disagree": 0}, "on_each_pair's_order": {"agree": 1, "disagree": 0}, "mean_difference": -0.545, "mean_absolute_difference_as_percent_of_the_mean_size": 8.9, "mean_absolute_difference_in_changes_between_members_as_percent_of_their_mean_size": 6.1}}}]}